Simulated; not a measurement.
{"formula": "Ba4CaZr5O15", "space_group": "P4/m", "property": "effective masses", "method": {"name": "r²SCAN without spin–orbit coupling or phonons, as the bare bands' conductivity masses, averaged over each edge's carriers at 300 K", "program": "The DFT code and BoltzTraP2 26.3.1", "known_error": "In our tests against HSE06 with spin–orbit coupling, r²SCAN's mean masses were 8% off for the electrons of 12 semiconductors and 13% off for the holes of nine, which were mostly too light."}, "notes": ["A carrier's mass is the harmonic mean over directions.", "The distance to the next band is the least at one k-point, among the states within 0.1 eV of the edge.", "The calculated cell is nearly 5 copies of a smaller one. That folds the bands, so the next band can be the same one, brought from another wavevector.", "The remaining notes are on the crystal's structure and ground state.", "The gap in r²SCAN is typically 20 to 30% too narrow, by our tests."], "caution": "The crystal's structure or ground state is in some doubt; see the notes after the results.", "structure": {"cell": {"a": 9.359, "c": 4.188}, "sites": [["Ba", "4j", 0.1992, 0.3987, 0], ["Ca", "1a", 0, 0, 0], ["Zr", "1d", 0.5, 0.5, 0.5], ["Zr", "4k", 0.0988, 0.7034, 0.5], ["O", "1c", 0.5, 0.5, 0], ["O", "2f", 0, 0.5, 0.5], ["O", "4j", 0.0969, 0.7086, 0], ["O", "4k", 0.0977, 0.1955, 0.5], ["O", "4k", 0.3007, 0.6035, 0.5]], "relaxed_in": "r²SCAN", "starting_structure": "a calculated one from the Materials Project"}, "values": {"electron_mass_mₑ": 0.57, "electron_masses_by_direction_mₑ": {"in the ab plane": 0.56, "along c": 0.58}, "electron_density_of_states_mass_mₑ": 1.5, "effective_density_of_conduction_states_at_300_K_per_cm3": 4.4e+19, "distance_to_the_next_conduction_band_eV": 0.0, "hole_mass_mₑ": 2.2, "hole_masses_by_direction_mₑ": {"in the ab plane": 2.5, "along c": 1.9}, "hole_density_of_states_mass_mₑ": 6.3, "effective_density_of_valence_states_at_300_K_per_cm3": 4e+20, "distance_to_the_next_valence_band_eV": 0.0}, "ground_state": {"method": "r²SCAN", "program": "dft", "energy_above_hull_meV_per_atom": 40, "magnetic_order": "none"}, "notes_on_the_results": {"notes": ["Three bands meet at the conduction bottom, to within 5 meV.", "Three bands meet at the valence top, to within 5 meV.", "The remaining notes are on the crystal's structure and ground state.", "Another structure of this formula, one from the Materials Project in space group I-42m, lies 11 meV per atom below the crystal."]}, "run_times": {"this_property": ["r²SCAN single point with band energies, 6 runs (25 atoms, 24 k-points): from 11 s (bands at 30 k-points) to 48 s (bands at 320 k-points) on 16 vCPUs (AMD EPYC), summing to 2.8 min.", "BoltzTraP2, band interpolation and Boltzmann transport (25 atoms, 11 bands, 699 irreducible k-points): 22 s on 4 vCPUs (AMD EPYC).", "Together these used 45 vCPU-minutes."]}}